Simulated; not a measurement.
{"formula": "Ba5Mn3O12F", "space_group": "P6_3/m", "property": "relaxed structure and formation energy", "method": {"name": "r²SCAN+U (U = 1.7 eV on Mn)", "program": "dft", "known_error": "On oxides and halides with a U in our tests, it missed measured formation enthalpies by 0.03 eV per atom and volumes by 1% on average. Its competing phases and elements may have used any of our builds. Put on one zero, their energies agreed within 0.13 meV per atom in nine of ten, but about one magnetic run in fifty ended in another state."}, "notes": ["A learned potential took the relaxation's first steps, and DFT finished it. No distortion of lower symmetry was looked for, except any that an order of spins or orbitals brings, so the crystal may be unstable against one.", "The hull is built from a list of measured and predicted phases of these elements, in the same method. Most of those were relaxed by a learned potential and then loosely by DFT, which in a few left the potential's cell as it was.", "The energies of the metals with a U, and of O₂, F₂ and Cl₂, each have a shift that is fitted to measured formation enthalpies.", "In our tests on fluorides of Cr and Co, the method favoured the metal's higher valence by about 0.2 eV per metal atom, which bears on the energy above the hull.", "A label such as Ba1 counts that element's sites, in the structure's order.", "The formation energy is relative to bcc Ba, Mn's fitted energy, O₂'s fitted energy and F₂'s fitted energy.", "Our list of phases has no other structure of this formula, so none was compared.", "In our tests on oxides, the gap in r²SCAN with a U missed measured ones by 0.5 eV on average, and was about as often too wide as too narrow.", "r²SCAN+U can choose the wrong magnetic order, or give one to a crystal that really has none."], "caution": "Some of these results are doubtful; see the notes after them.", "structure": {"cell": {"a": 10.369, "c": 7.874}, "sites": [["Ba", "4f", "1/3", "2/3", 0.0013], ["Ba", "6h", 0.2566, 0.0166, 0.25], ["Mn", "6h", 0.0335, 0.6325, 0.25], ["O", "6h", 0.1248, 0.5351, 0.25], ["O", "6h", 0.4811, 0.3276, 0.25], ["O", "12i", 0.0919, 0.7449, 0.0781], ["F", "2a", 0, 0, 0.25]], "relaxed_in": "r²SCAN+U (U = 1.7 eV on Mn)", "before_relaxation": {"source": "a calculated one from the Materials Project", "space_group": "P6_3/m", "cell": {"a": 10.579, "c": 7.937}, "sites": [["Ba", "4f", "1/3", "2/3", 0.0022], ["Ba", "6h", 0.2515, 0.0082, 0.25], ["Mn", "6h", 0.0283, 0.6298, 0.25], ["O", "6h", 0.1231, 0.5363, 0.25], ["O", "6h", 0.4832, 0.3256, 0.25], ["O", "12i", 0.0861, 0.7428, 0.0773], ["F", "2a", 0, 0, 0.25]]}}, "values": {"formation_energy_eV_per_atom": -2.582, "energy_above_hull_meV_per_atom": 0, "band_gap_eV": 2.22, "gap_is_direct": true, "least_direct_gap_eV": 2.22, "density_g_per_cm3": 4.81, "volume_Å3_per_atom": 17.46, "magnetic_order": "ferrimagnetic", "kind_of_order_is_decided_in_this_method": false, "net_moment_μB_per_formula_unit": 2.0, "dimensions_of_bonding": 3, "is_polar": false, "nearest_neighbours_Å": {"Mn–O": 1.69, "Ba–F": 2.58, "Ba–O": 2.65}, "neighbours": {"Ba1": "9 O (3 at 2.72, 3 at 2.74 and 3 at 3.05 Å)", "Ba2": "1 F at 2.58 Å and 6 O at 2.65 to 2.88 Å [distorted BaFO₆ pentagonal bipyramid; 2 more O at 3.69 Å]", "Mn": "4 O at 1.69 Å [MnO₄ tetrahedron]", "O1 and O2": "1 Mn at 1.69 Å and 3 Ba at 2.65 to 2.88 Å", "O3": "1 Mn at 1.69 Å and 3 Ba (1 at 2.73, 1 at 2.81 and 1 at 3.05 Å)", "F": "3 Ba at 2.58 Å"}, "shortest_distances_of_other_pairs_Å": {"Ba–Mn": 3.46, "Ba–Ba": 3.92}, "lowest_mixture_of_other_formulas": [{"formula": "BaMnO3", "space_group": "P6_3/mmc", "share_of_atoms": 0.714, "formation_energy_eV_per_atom": -2.539, "structure_is_from": "the Materials Project"}, {"formula": "BaO2", "space_group": "I4/mmm", "share_of_atoms": 0.214, "formation_energy_eV_per_atom": -2.186, "structure_is_from": "the Materials Project"}, {"formula": "BaF2", "space_group": "Fm-3m", "share_of_atoms": 0.071, "formation_energy_eV_per_atom": -4.197, "structure_is_from": "the Materials Project"}], "energy_above_that_mixture_meV_per_atom": -1}, "notes_on_the_results": {"notes": ["The lowest orders that were compared lie within 1 meV per magnetic atom of each other, so in this method the crystal would order only below about 10 K, if at all, unless other pairs of spins couple more strongly.", "Through its 9 O, Ba1 shares faces with 2 Ba, edges with 6 Ba and 3 Mn, and corners with 3 Mn. Through its 6 O and 1 F, Ba2 shares edges with 4 Ba and 1 Mn, and corners with 6 Ba and 4 Mn. Through its 4 O, Mn shares edges with 3 Ba, and corners with 6 Ba.", "The relaxed crystal is itself among the listed phases, one from the Materials Project, and the Materials Project or the COD lists a sample in its space group.", "The magnetic order is undecided, since the lowest states are too close to rank with confidence.", "Occupations of the d shells' natural orbitals, out of 1 for each spin, with U = 1.7 eV on Mn: Mn, majority 0.99 × 2, 0.49, 0.48 × 2 and minority 0.39 × 2, 0.38, 0.26 × 2.", "The electrons with a U may settle in several states, and this is the lowest that a search found in this cell.", "The band gap is direct, at Γ. Both edges of the gap belong to the majority spin. The valence bands are as high at a point near k = (0.17, 0, 0), to within 0.01 eV. Here k is in the reciprocal axes of the conventional cell."]}, "run_times": {"relaxation_and_ground_state": ["The learned potential PET-OMat, first guess at the structure, which DFT may not use (42 atoms): 10 s on 4 vCPUs (AMD EPYC).", "r²SCAN+U single point, 23 runs (spin-polarised): from 13 s (42 atoms, 3×3×3 k-mesh) to 1.7 min (42 atoms, 80 k-points) on 16 vCPUs (AMD EPYC), summing to 14 min.", "r²SCAN+U single point (42 atoms, 3×3×3 k-mesh, light settings): 28 s on 4 vCPUs (AMD EPYC).", "r²SCAN+U search for the lowest filling of the orbitals (42 atoms, 2×2×2 k-mesh, spin-polarised, light settings): 5.8 min on 4 vCPUs (AMD EPYC).", "r²SCAN+U search for the lowest filling of the orbitals (42 atoms, 2×2×2 k-mesh, spin-polarised, light settings): 33 s on 16 vCPUs (AMD EPYC).", "r²SCAN+U relaxation (42 atoms, 3×3×3 k-mesh, spin-polarised, 5 steps): 32 s on 16 vCPUs (AMD EPYC).", "r²SCAN+U single point with band energies, 2 runs (42 atoms, 80 k-points, spin-polarised): 1.9 min (bands at 29 k-points) and 3.1 min (bands at 40 k-points) on 16 vCPUs (AMD EPYC).", "Together these used 5.8 vCPU-hours."]}}